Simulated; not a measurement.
{"formula": "PbSO4", "space_group": "Pnma", "property": "relaxed structure and ground state", "method": {"name": "LAK", "program": "VASP 6.6.1", "in_general": "The crystal is relaxed with density functional theory in VASP, a plane-wave PAW code, using LAK, a meta-GGA functional, with spin. DFT starts from a learned potential's guess (PET-MAD or PET-OMat) where that lies near the starting structure, and from the starting structure too where the guess goes far. A few collinear magnetic orders are tried wherever a moment survives, and the relaxation keeps the starting symmetry unless such an order lowers it. All this is at 0 K, for perfectly ordered crystals, without zero-point energy, spin–orbit coupling, a Hubbard U or long-range dispersion forces. VASP gives the energies, forces and stresses, and our own optimiser moves the atoms and the cell, with the stress corrected for the finite cutoff.", "caveats": ["Spin–orbit coupling, which is left out, may narrow this gap. In our tests on 186 insulators with lead, pooled over methods from PBE and r²SCAN to hybrids and G₀W₀, it took 0.3 eV off the gap in the median, and up to 1.4."]}, "values": {"volume_Å3_per_atom": 13.62, "density_g_per_cm3": 6.16, "formation_energy_eV_per_atom": -1.671, "band_gap_eV": 4.67, "least_direct_gap_eV": 4.88, "magnetic_order": "none"}, "structure": {"cell": {"a": 8.536, "b": 5.454, "c": 7.019}, "sites": [["Pb", "4c", 0.1866, 0.25, 0.1647], ["S", "4c", 0.0647, 0.25, 0.6827], ["O", "4c", 0.1928, 0.25, 0.5405], ["O", "4c", 0.409, 0.25, 0.9048], ["O", "8d", 0.0821, 0.0281, 0.806]], "relaxed_in": "LAK", "starting_structure": "a measured one from the Crystallography Open Database", "before_relaxation": {"space_group": "Pnma", "cell": {"a": 8.48, "b": 5.398, "c": 6.958}, "sites": [["Pb", "4c", 0.1878, 0.25, 0.1672], ["S", "4c", 0.0638, 0.25, 0.6837], ["O", "4c", 0.1928, 0.25, 0.5474], ["O", "4c", 0.4079, 0.25, 0.9047], ["O", "8d", 0.0809, 0.0253, 0.809]]}}, "measured": ["Measured at an unlisted temperature: a = 8.480 Å, b = 5.398 Å and c = 6.958 Å (Antao, American Mineralogist, 2012; COD 9015524). The relaxed volume is 2.6% larger. In the measured cell, the relaxed fractional coordinates put every atom within 0.05 Å of its measured place."], "notes_on_the_results": {"notes": ["Relaxed PbSO₄: space group Pnma, 24 atoms in the primitive cell, 13.62 Å³ per atom, 6.16 g/cm³", "Neighbours: Pb has 10 O at 2.63 to 3.04 Å [2 more O at 3.31 Å]. S has 4 O (1 at 1.46, 1 at 1.48 and 2 at 1.50 Å). O1 has 1 S at 1.48 Å and 3 Pb (1 at 2.64 and 2 at 3.04 Å). O2 has 1 S at 1.46 Å and 1 Pb at 2.63 Å (S–O–Pb 161°). O3 has 1 S at 1.50 Å and 3 Pb (1 at 2.68, 1 at 2.76 and 1 at 2.93 Å).", "Formation energy: −1.671 eV per atom, from fcc Pb (space group Fm-3m), orthorhombic S₈ (space group Fddd) and O₂ molecules.", "Magnetism: no moments survive from a start with parallel spins.", "Band gap (LAK): 4.67 eV, indirect, from a point near k = (0, 0.28, 0) to the zone-boundary point k = (0, 0.5, 0.5). The least direct gap is 4.88 eV, at the zone-boundary point k = (0, 0.5, 0.5). Spin–orbit coupling, which is left out, may narrow this gap. In our tests on 186 insulators with lead, pooled over methods from PBE and r²SCAN to hybrids and G₀W₀, it took 0.3 eV off the gap in the median, and up to 1.4. Here k is in the reciprocal axes of the conventional cell."]}, "run_times": {"this_calculation": ["VASP, LAK single point (24 atoms, 16 k-points, spin-polarised, light settings): 7.0 min on 4 vCPUs (Intel Xeon).", "The learned potential PET-OMat, finite-difference Hessian to precondition DFT's relaxation, 2 runs (24 atoms): 10 s each on 4 vCPUs (Intel Xeon).", "VASP, LAK relaxation, 2 runs (24 atoms): 12 min (16 k-points, 6 steps) and 13 min (72 k-points, 4 steps) on 16 vCPUs (AMD EPYC).", "VASP, LAK single point with band energies (24 atoms, 36 k-points, bands at 80 k-points): 13 min on 16 vCPUs (Intel Xeon).", "Together these used 10 vCPU-hours."]}}